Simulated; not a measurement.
{"formula": "V3O4F2", "space_group": "P-1", "property": "magnetic ordering temperature, exchange couplings and magnons", "method": {"name": "r²SCAN+U (U = 1 eV on V) fit to collinear orders' energies, with a classical Monte Carlo", "program": "The DFT code and UppASD 6.0.2", "known_error": "On oxides and fluorides with a U it was mostly too low, and came within a quarter of the measured ordering temperature for 7 of 9 in our first test but only 1 of 11 in a second, where it gave 0.1 to 2 times the measured one, and it was far too high for a ferromagnetic iodide."}, "notes": ["The Curie–Weiss temperature is much rougher than an ordering temperature, and can have the wrong sign where couplings compete.", "A coupling's neighbours are the number of such pairs that an atom of its first site has, on average.", "With a U the couplings and magnons may still be too strong. Classical spins order too low, which can hide that in the temperature.", "An element's sites are numbered as they come in the structure.", "The remaining notes are on the crystal's structure and ground state.", "In our tests on oxides, the gap in r²SCAN with a U missed measured ones by 0.5 eV on average, and was about as often too wide as too narrow.", "r²SCAN+U can choose the wrong magnetic order, or give one to a crystal that really has none."], "caution": "Some of these results are doubtful; see the notes after them.", "structure": {"cell": {"a": 4.572, "b": 5.524, "c": 7.591, "alpha": 86.08, "beta": 89.93, "gamma": 90.05}, "sites": [["V", "1a", 0, 0, 0], ["V", "1e", 0.5, 0.5, 0], ["V", "2i", 0.0323, 0.6766, 0.3331], ["V", "2i", 0.448, 0.1754, 0.3441], ["O", "2i", 0.1894, 0.7016, 0.1033], ["O", "2i", 0.2102, 0.3729, 0.4396], ["O", "2i", 0.3001, 0.8813, 0.4396], ["O", "2i", 0.3105, 0.2003, 0.1099], ["F", "2i", 0.2082, 0.0253, 0.7618], ["F", "2i", 0.2972, 0.5362, 0.7592]], "relaxed_in": "r²SCAN+U (U = 1 eV on V)", "starting_structure": "a calculated one from the Materials Project"}, "values": {"curie_temperature_K": 153, "mean_field_temperature_K": 248, "curie_weiss_temperature_K": 197, "model_keeps_the_order": true, "magnon_bandwidth_meV": 191, "spin_wave_stiffness_meV_Å2": 93, "exchange_stiffness_pJ_per_m": 1.9, "mean_spins_with_what_they_induce_μB": {"V1": 2.0, "V2": 2.0, "V3": 2.0, "V4": 1.0}, "chief_couplings": [{"pair": "V4–V4", "distance_Å": 2.99, "neighbours": 1, "J_meV": 6.1}, {"pair": "V1–V3", "distance_Å": 3.0, "neighbours": 2, "J_meV": 1.4}, {"pair": "V2–V4", "distance_Å": 3.07, "neighbours": 2, "J_meV": 8.5}, {"pair": "V3–V3", "distance_Å": 3.1, "neighbours": 1, "J_meV": -8.7}, {"pair": "V3–V4", "distance_Å": 3.35, "neighbours": 1, "J_meV": 26.1}, {"pair": "V3–V4", "distance_Å": 3.35, "neighbours": 1, "J_meV": 14.2}, {"pair": "V3–V4", "distance_Å": 3.43, "neighbours": 1, "J_meV": 5.4}, {"pair": "V3–V4", "distance_Å": 3.55, "neighbours": 1, "J_meV": 4.3}, {"pair": "V2–V3", "distance_Å": 3.5, "neighbours": 2, "J_meV": 12.9}, {"pair": "V1–V4", "distance_Å": 3.51, "neighbours": 2, "J_meV": 8.0}, {"pair": "V1–V4", "distance_Å": 3.8, "neighbours": 2, "J_meV": 3.2}, {"pair": "V1–V2", "distance_Å": 3.59, "neighbours": 2, "J_meV": 6.8}, {"pair": "V1–V2", "distance_Å": 3.59, "neighbours": 2, "J_meV": 4.9}]}, "ground_state": {"method": "r²SCAN+U", "program": "dft", "energy_above_hull_meV_per_atom": 18, "magnetic_order": "ferromagnetic"}, "notes_on_the_results": {"notes": ["The couplings are from the energies of collinear orders, with the relaxed crystal held. 25 runs were made, in cells of up to 36 atoms, of which 1 is left out, for moments that changed their sizes or directions. The k-meshes have 48 to 96 points.", "They are fitted to E = −Σ J e·e over pairs of unit vectors, so a positive J favours parallel spins. There are 16 couplings, out to 3.8 Å, which take in those of longer bonds. Of the couplings, 3 are too small to tell from none, and taken as none. The fit misses the energies by 0.63 meV per spin, where those energies span 57 meV per spin. So large a misfit could hide weak couplings that matter, so the results are rough.", "All of one atom's couplings add up to: V1 +48.7, V2 +66.3, V3 +55.6, V4 +75.7 meV.", "In the model this order is stable against every small turn, so no spiral, canting or other order lies lower.", "The magnons are from linear spin-wave theory without anisotropy. Their stiffness is the geometric mean of three principal values that run from 48 to 190 meV Å².", "With the same couplings, quantum spins that all had one S would have mean-field and Curie–Weiss temperatures (S + 1)/S times as large as these classical ones. But the model's moments differ in size, and if the real spins do too, no such factor holds.", "The remaining notes are on the crystal's structure and ground state.", "Another structure of this formula, one from the Materials Project in space group Pmn2_1, lies 17 meV per atom below the crystal."]}, "run_times": {"this_property": ["r²SCAN+U single point, 25 runs (spin-polarised): from 8 s (18 atoms, 96 k-points) to 65 s (36 atoms, 48 k-points) on 16 vCPUs, summing to 12 min.", "UppASD, classical Heisenberg Monte Carlo temperature scan with the model's ground state and spin waves (6 spins and 24 couplings per cell, supercells of some thousands of spins): 16 s on 16 vCPUs (Intel Xeon).", "Together these used 3.3 vCPU-hours."]}}